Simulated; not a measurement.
{"formula": "Ba8Zr3Sb4O24", "space_group": "I4/mmm", "property": "effective masses", "method": {"name": "r²SCAN without spin–orbit coupling or phonons, as the bare bands' conductivity masses, averaged over each edge's carriers at 300 K", "program": "The DFT code and BoltzTraP2 26.3.1", "known_error": "In our tests against HSE06 with spin–orbit coupling, r²SCAN's mean masses were 8% off for the electrons of 12 semiconductors and 13% off for the holes of nine, which were mostly too light."}, "notes": ["A carrier's mass is the harmonic mean over directions.", "The distance to the next band is the least at one k-point, among the states within 0.1 eV of the edge.", "The calculated cell is nearly 4 copies of a smaller one. That folds the bands, so the next band can be the same one, brought from another wavevector.", "The remaining notes are on the crystal's structure and ground state.", "The gap in r²SCAN is typically 20 to 30% too narrow, by our tests."], "values": {"electron_mass_mₑ": 0.59, "electron_masses_by_direction_mₑ": {"in the ab plane": 0.47, "along c": 1.2}, "electron_density_of_states_mass_mₑ": 0.64, "effective_density_of_conduction_states_at_300_K_per_cm3": 1.3e+19, "distance_to_the_next_conduction_band_eV": 0.54, "hole_mass_mₑ": 3.0, "hole_masses_by_direction_mₑ": {"in the ab plane": 2.0, "along c": 34}, "hole_density_of_states_mass_mₑ": 4.4, "effective_density_of_valence_states_at_300_K_per_cm3": 2.3e+20, "distance_to_the_next_valence_band_eV": 0.03}, "structure": {"cell": {"a": 8.278, "c": 16.678}, "sites": [["Ba", "16m", 0.2332, 0.2332, 0.3819], ["Zr", "2a", 0, 0, 0], ["Zr", "4d", 0, 0.5, 0.25], ["Sb", "4c", 0, 0.5, 0], ["Sb", "4e", 0, 0, 0.2426], ["O", "4e", 0, 0, 0.1251], ["O", "4e", 0, 0, 0.3576], ["O", "8g", 0, 0.5, 0.1237], ["O", "8i", 0.2528, 0, 0], ["O", "8j", 0.2295, 0.5, 0], ["O", "16n", 0, 0.2458, 0.2438]], "relaxed_in": "r²SCAN", "starting_structure": "a calculated one from the Materials Project"}, "ground_state": {"method": "r²SCAN", "program": "dft", "energy_above_hull_meV_per_atom": 0, "magnetic_order": "none"}, "run_times": {"this_property": ["r²SCAN single point with band energies, 5 runs (39 atoms, 16 k-points): from 9 s (bands at 18 k-points) to 98 s (bands at 320 k-points) on 16 vCPUs (AMD EPYC), summing to 4.0 min.", "BoltzTraP2, band interpolation and Boltzmann transport (39 atoms, 9 bands, 163 irreducible k-points): 3 s on 4 vCPUs (AMD EPYC).", "Together these used 64 vCPU-minutes."]}}